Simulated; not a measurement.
{"formula": "C16H17N5O2", "space_group": "Cc", "property": "relaxed structure and formation energy", "method": {"name": "r²SCAN+rVV10", "program": "dft", "known_error": "On molecular and organic crystals with hydrogen in our tests, none with a Hubbard U, it put 14 formation energies 0.1 eV per atom below their measured enthalpies, and made volumes 5% too small, on average. Its competing phases and elements may have used any of our builds. Put on one zero, their energies agreed within 0.13 meV per atom in nine of ten, but about one magnetic run in fifty ended in another state."}, "notes": ["The hull is built from a list of measured and predicted phases of these elements, in the same method. Most of those were relaxed by a learned potential and then loosely by DFT, which in a few left the potential's cell as it was.", "The formation energy leaves out zero-point energy, which matters with so much hydrogen, and in our tests those of compounds rich in N–H bonds lay 0.06 to 0.19 eV per atom below their measured enthalpies.", "The cohesive energy is relative to free atoms, and not to free molecules.", "An organic compound can lie far above the hull and still keep, since its bonds change only over high barriers.", "The groups are judged by their atoms' distances, and leave out bonds to metals.", "A label such as C1 counts that element's sites, in the structure's order.", "The formation energy is relative to graphite, H₂ molecules, O₂ molecules and N₂ molecules.", "Our list of phases has no other structure of this formula, so none was compared.", "In a crystal of molecules, the gap in r²SCAN+rVV10 was typically 35 to 45% narrower than by G₀W₀ in our tests."], "structure": {"cell": {"a": 18.307, "b": 4.709, "c": 16.681, "beta": 95.64}, "sites": [["C", "4a", 0, -0.0298, 0], ["C", "4a", 0.0124, 0.4041, 0.8328], ["C", "4a", 0.0523, 0.3833, 0.2877], ["C", "4a", 0.0649, 0.0268, 0.0556], ["C", "4a", 0.0812, 0.123, 0.6276], ["C", "4a", 0.1473, -0.0181, 0.1639], ["C", "4a", 0.1704, 0.1956, 0.1137], ["C", "4a", 0.2143, 0.0401, 0.3958], ["C", "4a", 0.2388, 0.3533, 0.1306], ["C", "4a", 0.2464, 0.1678, 0.4726], ["C", "4a", 0.3138, 0.097, 0.5173], ["C", "4a", 0.3207, 0.2741, 0.5825], ["C", "4a", 0.3639, 0.4134, 0.8746], ["C", "4a", 0.382, 0.2895, 0.647], ["C", "4a", 0.4289, 0.403, 0.3697], ["C", "4a", 0.4434, 0.2221, 0.3089], ["H", "4a", 0.055, 0.1778, 0.3182], ["H", "4a", 0.0477, 0.2901, 0.6484], ["H", "4a", 0.0246, 0.6515, 0.7278], ["H", "4a", 0.1086, 0.4508, 0.2817], ["H", "4a", 0.1227, 0.3564, 1.0024], ["H", "4a", 0.1582, 0.1132, 0.3817], ["H", "4a", 0.177, 0.084, 0.7199], ["H", "4a", 0.2139, 0.1914, 0.9003], ["H", "4a", 0.2464, 0.0982, 0.3462], ["H", "4a", 0.3248, 0.5423, 0.3225], ["H", "4a", 0.3534, 0.0608, 0.004], ["H", "4a", 0.3787, 0.1889, 0.8747], ["H", "4a", 0.3638, 0.2512, 0.7063], ["H", "4a", 0.338, 0.4538, 0.9296], ["H", "4a", 0.4221, 0.1282, 0.634], ["H", "4a", 0.4077, 0.1858, 0.2547], ["H", "4a", 0.4086, 0.4972, 0.6484], ["O", "4a", 0.2791, 0.3085, 0.1922], ["O", "4a", 0.4554, 0.2915, 0.0163], ["N", "4a", 0.0398, 0.3094, 0.9041], ["N", "4a", 0.1195, 0.2188, 0.0489], ["N", "4a", 0.2129, 0.3762, 0.5074], ["N", "4a", 0.2584, 0.4425, 0.5754], ["N", "4a", 0.4886, 0.3794, 0.4271]], "relaxed_in": "r²SCAN+rVV10", "before_relaxation": {"source": "a measured one from the Crystallography Open Database", "space_group": "Cc", "cell": {"a": 19.167, "b": 4.556, "c": 18.226, "beta": 100.72}, "sites": [["C", "4a", 0, 0.0015, 0], ["C", "4a", 0.0132, 0.3849, 0.8387], ["C", "4a", 0.053, 0.4262, 0.2952], ["C", "4a", 0.0641, 0.065, 0.0544], ["C", "4a", 0.08, 0.0656, 0.6244], ["C", "4a", 0.1448, 0.0447, 0.1596], ["C", "4a", 0.1681, 0.2374, 0.1113], ["C", "4a", 0.2114, 0.0281, 0.4034], ["C", "4a", 0.2362, 0.3949, 0.1289], ["C", "4a", 0.2445, 0.151, 0.4769], ["C", "4a", 0.3107, 0.0887, 0.5203], ["C", "4a", 0.3186, 0.2531, 0.5829], ["C", "4a", 0.3655, 0.4258, 0.8764], ["C", "4a", 0.3793, 0.2724, 0.6461], ["C", "4a", 0.4308, 0.4021, 0.3711], ["C", "4a", 0.4457, 0.2448, 0.3149], ["H", "4a", 0.0259, 0.2523, 0.2798], ["H", "4a", 0.0522, 0.2017, 0.6438], ["H", "4a", 0.0614, 0.4691, 0.752], ["H", "4a", 0.0976, 0.3724, 0.3256], ["H", "4a", 0.1212, 0.368, 0.9949], ["H", "4a", 0.1653, 0.1138, 0.3876], ["H", "4a", 0.1684, 0.003, 0.7075], ["H", "4a", 0.2067, 0.1808, 0.9076], ["H", "4a", 0.2406, 0.0716, 0.3674], ["H", "4a", 0.3251, 0.4458, 0.3688], ["H", "4a", 0.3438, 0.0435, 0.0082], ["H", "4a", 0.3587, 0.2754, 0.8388], ["H", "4a", 0.3684, 0.4097, 0.6823], ["H", "4a", 0.3709, 0.3371, 0.9249], ["H", "4a", 0.3882, 0.0827, 0.6689], ["H", "4a", 0.417, 0.2234, 0.2681], ["H", "4a", 0.4207, 0.3372, 0.6282], ["O", "4a", 0.2762, 0.3533, 0.1877], ["O", "4a", 0.4559, 0.3299, 0.0153], ["N", "4a", 0.0393, 0.3087, 0.9073], ["N", "4a", 0.1181, 0.2521, 0.0482], ["N", "4a", 0.2101, 0.3502, 0.5103], ["N", "4a", 0.2559, 0.4137, 0.5755], ["N", "4a", 0.4885, 0.3687, 0.4288]]}}, "values": {"formation_energy_eV_per_atom": -0.119, "energy_above_hull_meV_per_atom": 209, "cohesive_energy_eV_per_atom": 4.94, "band_gap_eV": 2.96, "gap_is_direct": false, "least_direct_gap_eV": 3.0, "density_g_per_cm3": 1.45, "volume_Å3_per_atom": 8.94, "magnetic_order": "none", "covalent_groups_of_non_metals_per_formula_unit": {"C16H17N5O2": 1}, "dimensions_of_bonding": 0, "is_polar": true, "nearest_neighbours_Å": {"H–N": 1.02, "C–H": 1.08, "C–O": 1.22, "C–N": 1.32, "N–N": 1.37}, "neighbours": {"C1 and C9": "1 O at 1.22 Å, 1 N at 1.40 Å and 1 C at 1.46 Å", "C2, C4, C7, C10, C12 and C15": "1 N at 1.32 to 1.39 Å and 2 C at 1.37 to 1.49 Å", "C3, C8, C13 and C14": "3 H at 1.09 to 1.10 Å and 1 C at 1.48 to 1.49 Å", "C5, C6, C11 and C16": "1 H at 1.08 Å and 2 C at 1.37 to 1.42 Å (C–C–C 106 to 107°)", "H1, H2, H3, H4, H6, H7, H8, H9, H10, H11, H12, H13, H14, H15, H16 and H17": "1 C at 1.08 to 1.10 Å", "H5": "1 N at 1.02 Å, facing 1 N at 2.07 Å (N–H···N 118°)", "O1 and O2": "1 C at 1.22 Å", "N1 and N3": "1 C at 1.32 Å and 1 N at 1.37 to 1.38 Å (C–N–N 105°)", "N2": "1 H at 1.02 Å and 2 C at 1.36 Å (C–N–C 109°)", "N4 and N5": "1 N at 1.37 to 1.38 Å and 2 C at 1.38 to 1.40 Å"}, "lowest_mixture_of_other_formulas": [{"formula": "C", "share_of_atoms": 0.388}, {"formula": "NH3", "space_group": "P2_13", "share_of_atoms": 0.3, "formation_energy_eV_per_atom": -0.365, "structure_is_from": "the Materials Project"}, {"formula": "NH3·H2O", "space_group": "Pbca", "share_of_atoms": 0.175, "formation_energy_eV_per_atom": -0.675}, {"formula": "NH4CH2O2N", "space_group": "Ibam", "share_of_atoms": 0.138, "formation_energy_eV_per_atom": -0.731, "structure_is_from": "the Materials Project"}], "energy_above_that_mixture_meV_per_atom": 209}, "measured": ["The calculation began from the structure of COD 7217873 (Mani and Ghorai, RSC Adv., 2014, doi:10.1039/C4RA07808J)."], "notes_on_the_results": {"notes": ["DFT reaches this structure both by itself and after a learned potential has taken the relaxation's first steps. No distortion of lower symmetry was looked for, except any that an order of spins or orbitals brings, so the crystal may be unstable against one.", "Its volume ends 8% smaller and its cell's c ends 8% shorter than in the measured structure from which it began. The calculation leaves out thermal and zero-point expansion.", "The strongest bonds, judged by their lengths, form separate C₁₆H₁₇O₂N₅ groups, and the shortest contact between those is H–O at 2.15 Å. Between atoms other than H it is C–O at 3.17 Å.", "No moments survive from a start with parallel spins.", "The band gap is indirect, from a point near k = (0, 0.4, 0) to the zone-boundary point k = (1, 0, 0). The least direct gap lies at the zone-boundary point k = (1, 0, 0). Here k is in the reciprocal axes of the conventional cell."]}, "run_times": {"relaxation_and_ground_state": ["The learned potential PET-MAD, first guess at the structure, which DFT may not use (80 atoms): 75 s on 4 vCPUs (AMD EPYC).", "r²SCAN+rVV10 single point, 2 runs (80 atoms, 15 k-points, spin-polarised): 27 to 57 s each on 16 vCPUs (Intel Xeon).", "r²SCAN+rVV10 relaxation, 5 runs (80 atoms): from 16 s (15 k-points, 2 steps) to 1.7 min (15 k-points, 18 steps) on 16 vCPUs (Intel Xeon), summing to 4.5 min.", "r²SCAN+rVV10 single point with band energies, 2 runs (80 atoms, 15 k-points): 34 s (bands at 13 k-points) and 71 s (bands at 36 k-points) on 16 vCPUs (Intel Xeon).", "Together these used 2.1 vCPU-hours."]}}